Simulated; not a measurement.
{"formula": "RbK2MoO4", "space_group": "Fmm2", "property": "effective masses", "method": {"name": "r²SCAN+U without spin–orbit coupling or phonons, as the bare bands' conductivity masses, averaged over each edge's carriers at 300 K", "program": "The DFT code and BoltzTraP2 26.3.1"}, "notes": ["A carrier's mass is the harmonic mean over directions.", "The distance to the next band is the least at one k-point, among the states within 0.1 eV of the edge.", "The masses are averaged over magnetic domains.", "The moments are held in their order, which a real crystal may have lost at 300 K. Another order, even of nearly the same energy, can halve or double a heavy mass.", "These masses can depend strongly on the U, and with the same U two codes differed by a quarter in one of our tests. Real carriers in such a crystal may hop as small polarons, which are left out.", "The remaining notes are on the crystal's structure and ground state.", "The gap in r²SCAN+U may be too narrow, but a U on Mo or W can also open a gap in a crystal that is really a metal.", "r²SCAN+U can choose the wrong magnetic order, or give one to a crystal that really has none.", "A U can give moments to a compound with one d electron that really has none, as it does the metal SrVO₃, and VO₂, whose ions really pair."], "caution": "Some of these results are doubtful; see the notes after them.", "structure": {"cell": {"a": 8.407, "b": 9.897, "c": 7.488}, "sites": [["Rb", "4a", 0, 0, 0], ["K", "8b", 0.25, 0.25, 0.276], ["Mo", "4a", 0, 0, 0.4798], ["O", "8c", 0, 0.171, 0.5785], ["O", "8d", 0.1848, 0, 0.3494]], "relaxed_in": "r²SCAN+U (U = 2.7 eV on Mo)", "starting_structure": "a calculated one from the Alexandria database"}, "values": {"electron_mass_mₑ": 3.5, "electron_masses_by_direction_mₑ": {"along b": 2.7, "along a": 3.7, "along c": 4.5}, "electron_density_of_states_mass_mₑ": 3.9, "effective_density_of_conduction_states_at_300_K_per_cm3": 1.9e+20, "distance_to_the_next_conduction_band_of_its_spin_eV": 0.08, "hole_mass_mₑ": 13, "hole_masses_by_direction_mₑ": {"along a": 9.1, "along c": 10, "along b": 42}, "hole_density_of_states_mass_mₑ": 14, "effective_density_of_valence_states_at_300_K_per_cm3": 1.3e+21, "distance_to_the_next_valence_band_of_its_spin_eV": 2.78}, "ground_state": {"method": "r²SCAN+U", "program": "dft", "energy_above_hull_meV_per_atom": 13, "magnetic_order": "antiferromagnetic", "kind_of_order_is_decided_in_this_method": false}, "notes_on_the_results": {"notes": ["The magnetic cell is twice as large as the crystal's primitive cell. That folds the bands, so the next band can be the same one, brought from another wavevector.", "The remaining notes are on the crystal's structure and ground state.", "The lowest calculated mixture of competing phases rests on the fitted energy of Mo, with which that metal's compounds are usually off by 0.1 eV for each of its atoms, and seldom by over 0.3. Alloys and other metal-rich compounds of Mo are left out in r²SCAN+U, and one of them might lower the mixture.", "The magnetic order is undecided, since the lowest states are too close to rank with confidence.", "The gap depends on the order: in r²SCAN+U and on the same k-points, another state, with a net moment of 1.0 μB per formula unit, has a gap that is 0.15 eV narrower."], "on_the_method": {"known_error": "We have no test on magnets or on bands as narrow as its electrons' and holes', whose masses depend strongly on the functional and the U, and whose real carriers often hop as small polarons."}}, "run_times": {"this_property": ["r²SCAN+U single point with band energies, 6 runs (16 atoms, 144 k-points, spin-polarised): from 13 s (bands at 1 k-point) to 2.2 min (bands at 320 k-points) on 16 vCPUs, summing to 6.0 min.", "BoltzTraP2, band interpolation and Boltzmann transport (16 atoms, 6 bands, 593 irreducible k-points): 8 s on 4 vCPUs (AMD EPYC).", "Together these used 96 vCPU-minutes."]}}